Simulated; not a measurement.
{"step": "Si3H8* + Br* → SiH3SiH2SiH2* + HBr*", "face": "ZrSi₂(021)", "about": "Part of a network of reactions for the thermal atomic layer deposition of ZrSi2 on itself. The slab was cut from the crystal at rev-vdW-DF2's lattice (a = 3.698, b = 14.789, c = 3.674 Å), and is 8.9 Å thick, with its lowest 56% of atoms held and Si outermost. In rev-vdW-DF2 it had the lowest surface energy, by only 2.8%, of 36 endings of 9 low-index faces that aren't polar, each in its smallest cell, at chemical potentials midway between those of the film's equilibria with its two neighbouring solids. In rev-vdW-DF2's tests of this slab with Cl, CO and an adatom, a finer k-mesh than the energies' moved an energy of adsorption by up to 0.02 eV (1.3%), a wider cell (where the site was the same) by 0.03 eV (2.3%), and more held layers by 0.10 eV (7.1%), where the percentages are of those energies' mean size. By rev-vdW-DF2's static energies this ending would take up more Si even at the film's Si-poor limit, so a lone fragment here binds to a face that would probably be partly covered.", "method": "Plane-wave PAW DFT in our DFT code. rev-vdW-DF2 made the structures and vibrations, from starts that learned potentials proposed, and r²SCAN+rVV10, optB88-vdW and RPBE are single points on those structures. optB88-vdW is close kin to rev-vdW-DF2, so their agreement shows little, and RPBE has no dispersion, so it binds large fragments too weakly. A star marks what is adsorbed. Each fragment is alone in its cell on a clean face, where a film that grows is crowded and rough. Energies are electronic, with no zero-point energy unless they say so. The slab is Zr18Si36, with its lowest 30 atoms held, in a cell of 0.92 nm² by 27.5 Å, with a dipole correction. Its k-mesh is 2×2 shifted for structures and 3×3 for energies, which are extrapolated from a Gaussian smearing of 0.2 eV. Each energy had a search for lower electronic states. rev-vdW-DF2's also tested for a magnet, and the other methods have spin only where it found one. Wavenumbers are with the slab held still, so by the reduced mass the stretch of a bond to one of its atoms is too low, by up to about half where that atom is much the lighter. Reactants and products are each at their lowest found, and apart, from runs that aren't among those timed here. For a metal complex that any cycle doses, a whole silane, H2, O2, O3 and N2O, that is only among the forms in which it lands from the gas. Atoms count as bonded within 1.22 times the sum of their covalent radii plus 0.1 Å, and hollows of different stacking aren't told apart.", "search": "The learned potential PET-MAD began 36 scans and 80 guesses with the bonds half made, and refined the lowest. Another learned potential climbed from 32 copies of the lowest tops. DFT tried 2 of the lowest paths, and a lower one may exist. Moves between sites and conformers are taken to be faster than the step. One calculator jumped between all these structures, which is the likely cause of any warning on its trajectory's energy.", "known_errors": ["Against 15 barriers of small molecules on Ru, Rh, Ir and NiAl, derived from measurements (three are those of functionals that match molecular beams, one of them RPBE), the mean absolute error was 0.41 eV (46% of the mean size) in rev-vdW-DF2, 0.50 (55%) in r²SCAN+rVV10, 0.35 (39%) in optB88-vdW and 0.16 (18%) in RPBE. On average rev-vdW-DF2 put the 7 from the gas 0.56 eV (77%) too low, the 5 splittings on the surface 0.29 eV (31%) too low and the 3 recombinations 0.28 eV (22%) too high. In rev-vdW-DF2, 29 differences between them of over 0.2 eV (0.87 on average) were 58% off, and 86% had the right sign. So rev-vdW-DF2 missed our pass mark (0.2 eV and 25%, with differences under 50% off and 85% right in sign). RPBE met it. Trends between faces are barely tested. No measured case had a halogen, a precursor or a large ligand, or was on Mo or a silicide.", "A random 162 steps were searched again on PET-MAD alone, about three times as hard and from another seed. In rev-vdW-DF2 its top was over 0.1 eV lower (about 14% of a typical barrier) in 24, and that much higher in 11. Only 10 of the lower ones were converged saddles that lead to the products, and those were at most 0.5 eV lower.", "As a test of the program alone, VASP made r²SCAN+rVV10 single points on the same structures for 1099 steps of smaller fragments without spin. Its barriers differed from our DFT code's by a mean 0.004 eV (0.6% of their mean size), and by at most 0.03."], "outcome": "The top is a saddle that was converged on DFT's forces, with a negative curvature along its mode. DFT relaxations from its two sides gave the structures before and after it. Those could stop at 0.05 eV/Å, so either may be a shelf and no true minimum.", "top_above_the_reactants_eV": {"rev-vdW-DF2": 1.79, "r²SCAN+rVV10": 1.93, "optB88-vdW": 1.83, "RPBE": 1.73, "range": "0.20 eV, 11% of their mean size (0.14 eV without RPBE)"}, "reaction_energy_eV": {"rev-vdW-DF2": 0.61, "r²SCAN+rVV10": 0.63, "optB88-vdW": 0.67, "RPBE": 0.56, "range": "0.11 eV, 18% of their mean size (0.06 eV without RPBE)", "signs": "agree"}, "rates": {"about": "By transition-state theory, at kT/h over the highest in free energy of the top and the two sides, with no tunnelling, diffusion or count of equivalent paths. Where two fragments meet, a constant is per site, and is to be multiplied by both coverages. The adsorbate's atoms vibrate harmonically on a rigid slab, with imaginary modes and those under 50 cm⁻¹ raised to that, which understates the entropy of what is loosely bound.", "°C": [200, 300, 400], "forward": {"rev-vdW-DF2_zero_point_change_to_the_top_eV": -0.11, "rev-vdW-DF2_prefactor_over_the_top_at_300_°C_per_s": "5.1e+12", "log10_rate_constant_per_s": {"rev-vdW-DF2": [-5.2, -2.0, 0.2], "r²SCAN+rVV10": [-6.7, -3.2, -0.8], "optB88-vdW": [-5.6, -2.3, -0.1], "RPBE": [-4.5, -1.5, 0.7], "range": [2.2, 1.7, 1.5], "range_without_RPBE": [1.5, 1.2, 1.0]}}, "backward": {"rev-vdW-DF2_zero_point_change_to_the_top_eV": -0.09, "rev-vdW-DF2_prefactor_over_the_top_at_300_°C_per_s": "6.6e+12", "log10_rate_constant_per_s": {"rev-vdW-DF2": [1.2, 3.3, 4.7], "r²SCAN+rVV10": [-0.1, 2.2, 3.8], "optB88-vdW": [1.4, 3.5, 4.9], "RPBE": [1.3, 3.4, 4.8], "range": [1.5, 1.3, 1.1], "range_without_RPBE": [1.5, 1.3, 1.1]}}}, "in_rev-vdW-DF2": {"apart": {"Si3H8*": "Si to 1 Zr (×2); H to 1 Zr (×2)", "Br*": "Br to 1 Si and 1 Zr", "HBr*": "Br to 1 Zr", "SiH3SiH2SiH2*": "Si to 1 Si and 1 Zr; H to 1 Zr (×2); Si to 1 Zr"}, "along_the_path": {"before": {"eV_against_the_top_on_the_structures_mesh": -1.55, "parting_Si8–H10_Å": 1.5, "forming_H10–Br12_Å": 3.53, "bonded": "Si to 1 Zr; H to 1 Zr; Br to 1 Si and 1 Zr"}, "top": {"eV_against_the_top_on_the_structures_mesh": 0.0, "parting_Si8–H10_Å": 1.99, "forming_H10–Br12_Å": 1.63, "bonded": "Si to 1 Zr; H to 1 Zr; Si to 1 Si; Br to 1 Zr"}, "after": {"eV_against_the_top_on_the_structures_mesh": -0.25, "parting_Si8–H10_Å": 3.04, "forming_H10–Br12_Å": 1.48, "bonded": "Si to 1 Zr; H to 1 Zr; Si to 1 Si; Br to 1 Zr"}}, "at_the_top": {"bonds_to_the_slab_Å": {"Si1–Zr(s)": [3.36], "H4–Zr(s)": [2.08], "Si8–Si(s)": [2.5], "Br12–Zr(s)": [2.8]}, "own_bonds_Å": {"Si1–H2": 1.49, "Si1–H3": 1.49, "Si1–H4": 1.54, "Si1–Si5": 2.36, "Si5–H6": 1.5, "Si5–H7": 1.5, "Si5–Si8": 2.36, "Si8–H9": 1.51, "Si8–H11": 1.5, "H10–Br12": 1.63}, "bader_charge_e": -0.33, "bader_charges_e": {"Si1": 1.85, "Si5": 1.32, "Si8": 1.26, "Br12": -0.3}, "work_function_eV": {"clean": 4.95, "with_it": 4.51}, "d_band_centre_of_the_bonded_atoms_when_clean_eV": 1.31, "largest_move_of_a_slab_atom_Å": 0.19, "wavenumbers_cm-1": "363i 32 39 51 71 100 113 119 152 211 235 323 359 371 391 420 441 499 547 580 592 626 674 733 851 876 883 948 1023 1954 2063 2066 2124 2138 2142 2169", "structure_Å": "Si1 0.00 0.00 2.26; H2 -0.38 -1.40 1.95; H3 1.36 0.04 2.89; H4 0.18 0.89 1.03; Si5 -1.55 1.34 3.43; H6 -2.95 0.84 3.26; H7 -1.22 1.33 4.89; Si8 -1.27 3.49 2.50; H9 -0.63 4.42 3.48; H10 0.65 3.30 2.06; H11 -2.62 4.10 2.22; Br12 2.24 3.09 1.72; Zr(s) -0.19 0.70 -1.01; Si(s) -0.70 3.27 0.07; Zr(s) 1.87 3.74 -0.98"}}, "notes": ["Si3H8* is taken as it lands from the gas, with no full bond from its Si to the slab. A form with one may be much lower, and may be the one in which it lands on another face."], "doubts": ["Some of these results are doubtful; see the notes after them."], "notes_on_the_results": {"doubts": ["Si3H8* has a pose 0.45 eV lower in rev-vdW-DF2 that counts as broken, though its Si–Si distance is only 3.06 Å, so its energy depends on where a bond is taken to end."]}, "run_times": ["a search for a fragment's poses with the learned potential PET-MAD (65 atoms): 460 s on 16 vCPUs (Intel Xeon).", "a search for a step's saddles with the learned potential PET-MAD (66 atoms): 2,889 s on 16 vCPUs (Intel Xeon).", "rev-vdW-DF2 search for a saddle and its ends in our DFT code, with the learned potential PET-MAD choosing the steps, 2 runs (66 atoms): 543 to 584 s each on 16 vCPUs (AMD EPYC, Intel Xeon).", "rev-vdW-DF2 relaxation of a slab in our DFT code (54 atoms): 18 s on 16 vCPUs (AMD EPYC).", "rev-vdW-DF2 single point on a slab in our DFT code, with a search for lower electronic states, 3 runs (54 to 66 atoms): 10 to 330 s each on 16 vCPUs (AMD EPYC, Intel Xeon).", "r²SCAN+rVV10 single point on a slab in our DFT code, with a search for lower electronic states, 2 runs (54 to 66 atoms): 227 to 296 s each on 16 vCPUs (Intel Xeon).", "optB88-vdW single point on a slab in our DFT code, with a search for lower electronic states, 2 runs (54 to 66 atoms): 75 to 107 s each on 16 vCPUs (Intel Xeon).", "RPBE single point on a slab in our DFT code, with a search for lower electronic states, 2 runs (54 to 66 atoms): 29 to 42 s each on 16 vCPUs (Intel Xeon).", "searches for saddles and their ends with a learned potential, and not DFT (66 atoms): 37 s on one shared H100.", "rev-vdW-DF2 force constants of an adsorbate by finite differences in our DFT code, 2 runs (66 atoms): 255 to 831 s each on 16 vCPUs (AMD EPYC, Intel Xeon)."]}